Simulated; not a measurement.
{"formula": "Ga2SbS4", "space_group": "P4/nnc", "property": "Seebeck coefficient against doping and temperature", "of": {"carriers": "electrons"}, "method": {"name": "Boltzmann equation at a constant relaxation time, on r²SCAN's bands with spin–orbit coupling", "program": "The DFT code and BoltzTraP2 26.3.1", "known_error": "In our only tests with gaps over 1 eV in r²SCAN, on three oxides and TiCoSb, whose gaps reach 2.2 eV, it fell short of all 14 measured coefficients, typically by a third. Our checks add no k-points between the lines that a note describes, so a value can occasionally be off by several times what they show, above all where many bands cross near an edge, as in a supercell."}, "notes": ["Each mass is that of one parabolic band with as many electrons and the same conductivity or Seebeck coefficient.", "The values without an axis are for grains of all orientations side by side.", "While one sign of carrier conducts, the coefficient depends on how the relaxation time changes with energy, and not on its length. The second set of values has scattering in proportion to the density of states, which in doped crystals missed measurements by more, nearly always falling short, and sometimes had the wrong sign.", "The highest power factor is sought among the dopings of 10¹⁷ to 10²¹ per cm³ that give the coefficient the carriers' own sign, and leave the Fermi level within 0.5 eV of the gap.", "Doping only moves the Fermi level in the static crystal's bands, which is crude at 10²¹ per cm³. Phonon drag and polarons are left out, and whether the crystal can be so doped or so heated isn't calculated.", "The remaining notes are on the crystal's structure and ground state.", "The gap in r²SCAN is typically 20 to 30% too narrow, by our tests.", "With spin–orbit coupling a gap in r²SCAN is usually too narrow, so it needn't be nearer the real one than the gap without."], "structure": {"origin_choice": 2, "cell": {"a": 7.486, "c": 12.097}, "sites": [["Ga", "4c", 0.25, 0.75, 0.75], ["Ga", "4d", 0.25, 0.75, 0], ["Sb", "4e", 0.25, 0.25, 0.1241], ["S", "16k", 0.0847, 0.59, 0.6258]], "relaxed_in": "r²SCAN", "starting_structure": "a guess, made by putting other elements into another crystal's structure, and relaxing or resizing it with learned potentials"}, "values": {"net_doping_per_cm3": [1e+18, 1e+19, 1e+20, 1e+21], "seebeck_coefficient_microvolt_per_K": {"300 K": [-668, -469, -272, -82], "600 K": [-719, -520, -321, -120], "900 K": [-742, -543, -344, -141]}, "seebeck_coefficient_with_scattering_by_density_of_states_microvolt_per_K": {"300 K": [-639, -442, -248, -61], "600 K": [-699, -501, -302, -103], "900 K": [-731, -532, -334, -135]}, "seebeck_coefficient_by_axis_microvolt_per_K": {"a": {"300 K": [-667, -469, -273, -88], "600 K": [-722, -523, -324, -123], "900 K": [-744, -545, -346, -142]}, "c": {"300 K": [-668, -469, -271, -75], "600 K": [-715, -516, -317, -116], "900 K": [-739, -541, -342, -139]}}, "conductivity_over_relaxation_time_1e18_per_ohm_m_s": {"300 K": [0.0081, 0.08, 0.78, 6.1], "600 K": [0.0057, 0.057, 0.56, 4.7], "900 K": [0.0043, 0.043, 0.43, 3.6]}, "conductivity_over_relaxation_time_by_axis_1e18_per_ohm_m_s": {"a": {"300 K": [0.0067, 0.067, 0.65, 5.2], "600 K": [0.0049, 0.049, 0.48, 4.0], "900 K": [0.0037, 0.037, 0.37, 3.1]}, "c": {"300 K": [0.011, 0.11, 1.0, 8.0], "600 K": [0.0075, 0.074, 0.73, 5.9], "900 K": [0.0056, 0.055, 0.54, 4.5]}}, "fermi_level_above_the_conduction_band_bottom_eV": {"300 K": [-0.15, -0.09, -0.02, 0.06], "600 K": [-0.34, -0.22, -0.1, 0.04], "900 K": [-0.55, -0.38, -0.19, 0.01]}, "conductivity_mass_in_electron_masses": {"300 K": [3.5, 3.5, 3.6, 4.6], "600 K": [4.9, 4.9, 5.0, 6.1], "900 K": [6.5, 6.5, 6.6, 7.8]}, "seebeck_mass_in_electron_masses": {"300 K": [3.9, 3.8, 3.8, 2.9], "600 K": [2.9, 2.9, 2.8, 2.3], "900 K": [2.3, 2.3, 2.2, 1.9]}, "highest_power_factor_over_relaxation_time_1e10_W_per_m_K2_s": {"300 K": 7.1, "600 K": 8.6, "900 K": 8.2}, "doping_at_that_power_factor_per_cm3": {"300 K": 3e+20, "600 K": 4e+20, "900 K": 5e+20}, "seebeck_coefficient_at_that_power_factor_microvolt_per_K": {"300 K": -182, "600 K": -195, "900 K": -196}, "gap_of_these_bands_eV": 2.38}, "ground_state": {"method": "r²SCAN", "program": "dft", "energy_above_hull_meV_per_atom": 0, "magnetic_order": "none"}, "notes_on_the_results": {"notes": ["The bands have a gap of 2.38 eV, against a gap of 2.55 eV without spin–orbit coupling.", "The sums count the calculated bands' states within 1.2 eV of the band edges, with BoltzTraP2's limit on the Fermi function's argument (fd._FD_XMAX) set to 60. For the second set, our script finds the mean squared velocity at each energy in bins of 0.005 meV, on up to eight randomly shifted k-meshes.", "BoltzTraP2 interpolated the bands from 161 k-points that symmetry leaves distinct, and misses further points near the edges by about 1 meV. The crystal's lattice planes lie up to 12.1 Å apart, so each k-point near a band edge was put on a line of 12 across the zone, at right angles to those planes. As a check, the sums were repeated with lines of half as many, and with a Fourier series that is smoother from one line to the next, each time with other random shifts. That changes the given tables of Seebeck coefficients and conductivities by 1% or less, with a coefficient's size taken as at least 86 μV/K and at most 500."]}, "run_times": {"this_property": ["r²SCAN+SOC single point with band energies, 3 runs (28 atoms, 18 k-points): from 29 s (bands at 12 k-points) to 2.8 min (bands at 93 k-points) on 16 vCPUs (Intel Xeon), summing to 3.8 min.", "r²SCAN+SOC single point with band energies (28 atoms, 18 k-points, bands at 89 k-points): 4.9 min on 16 vCPUs (Intel Xeon).", "BoltzTraP2, band interpolation and Boltzmann transport, 3 runs (28 atoms, 22 bands): from 11 s (101 irreducible k-points) to 15 s (161 irreducible k-points) on 4 vCPUs (AMD EPYC), summing to 39 s.", "Together these used 2.4 vCPU-hours."]}}